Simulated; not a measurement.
{"material": "amorphous La₆₀Zr₄₀ oxynitride with 5% N", "nominal_atomic_percent": {"La": 22.57, "N": 3.12, "O": 59.27, "Zr": 15.05}, "how_its_cells_were_made": "The learned potential PET-MAD-S 1.6 cooled 6 melts of about 100 atoms (starting temperature 3900 to 4400 K) at 87 to 290 K/ps, with its pressure corrected to DFT's, to 45% of their starting temperature, and then to 300 K in a few ps. VASP, in r²SCAN+rVV10 without spin, then relaxed each glass's atoms and volume at 0 K. Springs kept the hot anions from pairing. So fast a quench leaves more disorder than a real glass has, and the composition may really crystallise or unmix.", "cell": "Number 3 of 6. One cell's values scatter about the glass's.", "atoms_in_the_cell": {"La": 23, "N": 3, "O": 60, "Zr": 15}, "structure": {"method": "A learned potential's quench, last relaxed in r²SCAN+rVV10 by our DFT code.", "cubic_cell_side_angstrom": 11.572, "positions_angstrom": {"La": [[2.18, 3.28, 9.91], [5.48, 3.5, 3.07], [5.94, 2.02, 10.85], [6.3, 10.83, 8.03], [8.69, 7.36, 8.05], [9.05, 4.85, 11.38], [3.07, 6.26, 8.16], [9.29, 1.55, 1.72], [3.91, 0.84, 4.69], [8.32, 3.19, 8.12], [2.23, 1.3, 1.51], [7.79, 9.46, 4.51], [4.83, 2.87, 7.51], [11.38, 11.2, 3.88], [5.59, 10.82, 1.85], [10.06, 11.0, 7.43], [2.41, 11.51, 8.59], [4.1, 8.8, 10.73], [3.1, 9.27, 5.78], [8.92, 4.38, 4.29], [0.44, 4.35, 2.48], [9.55, 7.67, 1.98], [11.48, 7.34, 5.09]], "N": [[4.73, 5.72, 2.38], [5.09, 6.61, 11.33], [1.47, 8.74, 0.04]], "O": [[4.62, 1.24, 2.37], [11.46, 3.76, 10.02], [1.9, 8.45, 3.68], [4.17, 8.46, 1.97], [6.51, 1.51, 8.54], [10.31, 6.04, 6.64], [0.14, 1.62, 2.54], [0.17, 10.29, 9.29], [7.01, 3.99, 10.18], [2.11, 3.56, 0.71], [1.55, 4.43, 7.55], [0.85, 0.74, 11.09], [7.27, 7.81, 6.17], [3.42, 10.74, 0.71], [4.21, 11.1, 6.92], [7.88, 11.13, 6.29], [4.36, 4.41, 9.2], [8.94, 0.07, 3.69], [6.06, 10.1, 10.46], [7.59, 2.46, 3.19], [9.23, 2.59, 11.14], [3.19, 3.11, 3.8], [10.46, 6.06, 3.53], [6.04, 11.07, 4.16], [10.53, 3.4, 7.36], [9.82, 3.77, 2.12], [7.18, 8.78, 2.15], [9.85, 0.03, 11.17], [1.73, 7.56, 6.69], [7.64, 6.9, 10.07], [2.64, 2.2, 6.4], [5.71, 2.13, 5.32], [1.27, 10.26, 6.76], [10.08, 8.97, 3.96], [9.74, 9.11, 0.06], [8.46, 2.59, 5.81], [0.81, 1.61, 8.53], [4.44, 7.43, 4.97], [2.42, 11.06, 3.45], [8.39, 9.97, 9.0], [3.82, 1.57, 9.55], [9.57, 1.21, 8.7], [2.81, 8.99, 8.8], [9.38, 5.24, 9.05], [4.14, 4.93, 6.26], [5.21, 7.07, 8.16], [7.81, 6.07, 1.58], [6.8, 5.06, 7.54], [2.49, 5.75, 10.48], [1.9, 5.75, 4.25], [6.77, 5.24, 4.58], [11.13, 0.79, 5.84], [0.42, 10.51, 1.72], [0.52, 3.55, 4.95], [0.4, 6.9, 9.23], [10.91, 6.17, 0.67], [10.55, 8.68, 7.21], [7.32, 0.26, 0.52], [2.12, 6.25, 1.53], [4.9, 3.5, 0.66]], "Zr": [[6.1, 5.74, 9.59], [5.91, 6.25, 6.06], [8.21, 10.3, 10.95], [3.3, 6.88, 3.31], [11.18, 5.09, 8.22], [6.07, 7.04, 1.53], [0.76, 8.68, 8.18], [3.72, 5.13, 0.58], [10.79, 1.74, 10.13], [11.49, 10.32, 11.34], [2.26, 9.53, 1.91], [0.99, 6.8, 11.34], [7.53, 1.17, 4.83], [2.46, 4.12, 5.32], [0.43, 2.35, 6.61]]}}, "density": {"method": "The volume that VASP's r²SCAN+rVV10 gave after the learned potential's quench.", "known_error": "It was 4% from the measured density (root mean square) in 45 oxide glasses and dense films.", "g_per_cm3": 5.96}, "thermal_conductivity": {"method": "Calculated by the harmonic theory of Allen and Feldman, in r²SCAN+rVV10 without spin, by our plane-wave PAW DFT code. That relaxed the cell's atoms again at its volume, to 0.003 eV/Å, and found its force constants by perturbation theory, at 500 eV and Γ. They were interpolated to 4×4×4 wavevectors, with the long-ranged forces of the Born charges. A mode's diffusivity sums its couplings to the others by the heat flux, and we gave that sum's delta function a Gaussian's standard deviation of 0.89 meV, which is four spacings of the lower half of the modes. The modes have Bose–Einstein statistics, and the structure is frozen at every temperature. Anharmonicity, the long free paths of sound waves, any electrons' heat and a film's interfaces are left out.", "known_error": "It usually reads low, and it failed its check on films. For about 55 bulk oxide glasses at room temperature, it gave a median 0.8 of the measured value, and 0.65 to 1.1 for eight in ten. About a quarter of those were measured as diffusivities, which we multiplied by our own heat capacities. For 19 oxide and nitride films the median was 0.8 too, but that range was 0.5 to 1.6, and it predicted the changes between one laboratory's films no better than assuming none. In–Zn and In–Ga–Zn oxides read 0.45 to 0.75, and no oxide of Hf or Zr could be checked. Other temperatures are nearly unchecked, and the cold values can be much lower still, as Si₃N₄'s was at 100 K.", "at_300_k_w_per_m_k": 0.79, "along_x_y_and_z_at_300_k_w_per_m_k": [0.789, 0.819, 0.761], "by_temperature_w_per_m_k": {"100 K": 0.439, "150 K": 0.585, "200 K": 0.682, "250 K": 0.746, "300 K": 0.79, "400 K": 0.841, "500 K": 0.868, "600 K": 0.884}}, "dielectric_response": {"method": "Perturbation theory in r²SCAN+rVV10 by our DFT code, on a shifted 2×2×2 mesh, with the ions' part from the harmonic modes at Γ. One soft mode can dominate that part in a cell.", "known_error": "These weren't themselves checked against measurements. In 356 oxide cells both constants were a median 2% above those of a method in VASP, whose static constant erred by about 25% against measured oxides. That one was 1.6 to 1.8 times too high for five of nine films with much La or Zr, and only 0.4 to 0.6 of the four highest measured constants, those of Nb₂O₅, SrTa₂O₆, LaLuO₃ and a bismuth borate.", "electronic_dielectric_constant": 4.51, "static_dielectric_constant": 29.1, "mean_born_charges_e": {"La": 4.19, "N": -3.11, "O": -2.66, "Zr": 4.85}}, "notes_on_the_results": {"remarks": ["2 of the 6 melts showed Bragg peaks at first, and ended amorphous only when cooled again, faster."]}, "run_times": ["r²SCAN+rVV10 relaxation, perturbation theory with a field and Allen–Feldman sums in our DFT code (101 atoms): 609 s on 16 vCPUs (AMD EPYC)."]}